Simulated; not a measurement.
{"formula": "SrLaNiTaO6", "space_group": "Cm", "property": "refractive index and optical absorption", "method": {"name": "r²SCAN+U by independent particles, moved to HSE06's gap, without excitons, local fields, phonons or spin–orbit coupling", "program": "dft", "known_error": "We have no test on magnets, and in our tests on 54 other crystals with direct gaps over 1.2 eV, it missed the refractive index measured below the gap by 3% on average."}, "notes": ["In a magnet one shift for all transitions is crude, and those within an ion's own shell, which colour many such crystals, are missing. r²SCAN+U misplaces the f levels of La, so the transitions from or to them are unreliable.", "Spin–orbit coupling, which is left out, narrows the band gap by an estimated 0.09 eV, and may move the onsets by as much.", "The onsets share the error of HSE06's gap. In our tests on 44 magnetic insulators of 3d metals, HSE06 missed the measured gap, mostly an edge of absorption, by 0.7 eV on average, and was usually too wide.", "Coordinates of k are in the reciprocal axes of the conventional cell.", "The remaining notes are on the crystal's structure and ground state.", "In our tests on oxides of divalent Mn or Ni, the gap in r²SCAN with a U was mostly too narrow, by up to 1.8 eV.", "r²SCAN+U can choose the wrong magnetic order, or give one to a crystal that really has none."], "caution": "The crystal's structure or ground state is in some doubt; see the notes after the results.", "values": {"refractive_index_at_long_wavelengths": 2.1, "electronic_permittivity": 4.42, "refractive_index_at_589_nm": 2.15, "refractive_index_at_589_nm_by_polarisation": {"along c": 2.13, "along b": 2.15, "perpendicular to the bc plane": 2.18}, "birefringence_at_long_wavelengths": 0.048, "birefringence_at_589_nm": 0.051, "abbe_number": 32, "onset_of_direct_absorption_at_1_per_μm_eV": 4.51, "onset_above_band_gap_eV": 0.57, "onset_of_direct_absorption_at_10_per_μm_eV": 5.24, "direct_absorption_at_589_nm_per_μm": 0, "efficiency_of_an_ideal_solar_cell_0.5_μm_thick_by_direct_absorption_percent": 0.0}, "structure": {"cell": {"a": 29.413, "b": 5.608, "c": 7.937, "beta": 105.64}, "sites": [["Sr", "2a", 0, 0, 0], ["Sr", "2a", 0.0009, 0, 0.5164], ["Sr", "2a", 0.2017, 0, 0.7101], ["Sr", "2a", 0.605, 0, 0.1015], ["Sr", "2a", 0.608, 0, 0.6232], ["La", "2a", 0.204, 0, 0.206], ["La", "2a", 0.3989, 0, 0.9174], ["La", "2a", 0.4032, 0, 0.4054], ["La", "2a", 0.8074, 0, 0.3055], ["La", "2a", 0.8131, 0, 0.8381], ["Ni", "2a", 0.1029, 0, 0.8593], ["Ni", "2a", 0.3035, 0, 0.0621], ["Ni", "2a", 0.7047, 0, 0.4602], ["Ni", "2a", 0.9046, 0, 0.1617], ["Ni", "2a", 0.9039, 0, 0.6607], ["Ta", "2a", 0.1061, 0, 0.3665], ["Ta", "2a", 0.3016, 0, 0.5631], ["Ta", "2a", 0.5042, 0, 0.2629], ["Ta", "2a", 0.5043, 0, 0.7606], ["Ta", "2a", 0.7044, 0, 0.9601], ["O", "2a", 0.0894, 0, 0.5863], ["O", "2a", 0.1185, 0, 0.1314], ["O", "2a", 0.2886, 0, 0.7891], ["O", "2a", 0.3211, 0, 0.3375], ["O", "2a", 0.4886, 0, 0.9956], ["O", "2a", 0.519, 0, 0.5219], ["O", "2a", 0.6906, 0, 0.1921], ["O", "2a", 0.7223, 0, 0.738], ["O", "2a", 0.8876, 0, 0.3955], ["O", "2a", 0.915, 0, 0.9212], ["O", "4b", 0.0511, 0.2538, 0.84], ["O", "4b", 0.0532, 0.2512, 0.2688], ["O", "4b", 0.1526, 0.2458, 0.4434], ["O", "4b", 0.1565, 0.2514, 0.8816], ["O", "4b", 0.2537, 0.2543, 0.0609], ["O", "4b", 0.2548, 0.2442, 0.4593], ["O", "4b", 0.3514, 0.2441, 0.653], ["O", "4b", 0.3539, 0.2452, 0.0709], ["O", "4b", 0.454, 0.236, 0.6673], ["O", "4b", 0.456, 0.2381, 0.2514]], "relaxed_in": "r²SCAN+U (U = 2.4 eV on Ni)", "starting_structure": "a calculated one from the Materials Project"}, "ground_state": {"method": "r²SCAN+U", "program": "dft", "energy_above_hull_meV_per_atom": 16, "magnetic_order": "ferrimagnetic"}, "notes_on_the_results": {"notes": ["Every transition is moved up by 0.95 eV, which makes the least direct gap 4.02 eV, as in HSE06. The band gap in HSE06 is 3.94 eV, and without phonons nothing is absorbed between the two.", "The transition across r²SCAN+U's least direct gap, at the zone-boundary point k = (1, 0, −0.5), is forbidden or nearly so: its Kane energy 2|p|²/m is under 0.01 eV. The first transition at that point whose mean Kane energy is 1 eV or more lies 1.34 eV higher.", "Direct absorption that is under 1 per μm, but can still matter in a thick piece, begins at the least direct gap of 4.02 eV.", "Some polarisation reaches 1 per μm at 4.26 eV, and at 4.53 eV all of them do, a spread of 0.27 eV. The first polarisation lies along c and the last nearly perpendicular to the ab plane, 10° apart. In between, the strongest absorption falls back to 0.84 per μm, at 4.42 eV.", "Up to 11 eV, the mean ε₂, smoothed by 0.1 eV, has peaks of 6.1 at 7.0 eV and 4.9 at 9.6 eV.", "The remaining notes are on the crystal's structure and ground state.", "Learned potentials relaxed some other structures of this formula and put them higher, and DFT didn't calculate them, so one may still be lower."]}, "run_times": {"this_property": ["HSE06 single point with band energies (50 atoms, 15 k-points, bands at 8 k-points, spin-polarised): 5.7 min on 32 vCPUs (AMD EPYC).", "r²SCAN+U single point with independent-particle optics (50 atoms, 64 k-points, 496 bands, k·p interpolation between the k-points, spin-polarised): 17 min on 16 vCPUs (Intel Xeon).", "r²SCAN+U single point with independent-particle optics (50 atoms, 64 k-points, 1 k-point for the optics, 210 empty bands, spin-polarised): 8.9 min on 16 vCPUs (Intel Xeon).", "Together these used 9.8 vCPU-hours."]}}